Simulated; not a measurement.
{"formula": "Ba5(BO3)3Cl", "space_group": "C222_1", "property": "piezoelectric response", "method": {"name": "r²SCAN, from the Berry phases and stresses of strained cells, the Born charges and the vibrations at Γ, at 0 K", "program": "dft", "known_error": "In our tests of r²SCAN on three crystals like wurtzite, d₃₃ was 2 to 20% from the measured one, and a soft crystal's coefficients, or those whose electrons' and atoms' parts largely cancel, can be much further off."}, "notes": ["The coefficients are the independent ones of one domain, in Voigt's notation, with x along a and y in the plane of a and b. e is for a held strain, and d for a free crystal. Both change sign in the inverted crystal.", "The remaining notes are on the crystal's structure and ground state.", "The gap in r²SCAN is typically 20 to 30% too narrow, by our tests."], "structure": {"cell": {"a": 10.491, "b": 14.918, "c": 7.914}, "sites": [["Ba", "4a", 0.2392, 0, 0], ["Ba", "4b", 0, 0.3631, 0.25], ["Ba", "4b", 0, 0.6411, 0.25], ["Ba", "8c", 0.1349, 0.1297, 0.5575], ["B", "4a", 0.6267, 0, 0], ["B", "8c", 0.1945, 0.2095, 0.9692], ["O", "4a", 0.4938, 0, 0], ["O", "8c", 0.1208, 0.1492, 0.8804], ["O", "8c", 0.1433, 0.2917, 0.0142], ["O", "8c", 0.1796, 0.3117, 0.5098], ["O", "8c", 0.1901, 0.4992, 0.8471], ["Cl", "4b", 0, 0.0471, 0.25]], "relaxed_in": "r²SCAN", "starting_structure": "a calculated one from the Materials Project"}, "values": {"largest_longitudinal_e_C_per_m2": 0.07, "largest_longitudinal_d_pC_per_N": 1.1, "largest_shear_d_pC_per_N": 11.6, "size_of_hydrostatic_d_pC_per_N": 0.0, "largest_longitudinal_g_mV_m_per_N": 11.3, "largest_thickness_coupling_k2_percent": 0.1, "largest_shear_thickness_coupling_k2_percent": 1.1, "largest_clamped_film_e31f_C_per_m2": 0.29, "largest_harvesting_figure_GPa": 0.84, "e_C_per_m2": {"e14": -0.03, "e25": -0.29, "e36": 0.13}, "d_pC_per_N": {"d14": -1.4, "d25": -11.6, "d36": 7.3}, "elastic_constants_GPa": {"C11": 130, "C12": 44.5, "C13": 52.4, "C22": 94.6, "C23": 50.9, "C33": 95.4, "C44": 21.8, "C55": 24.6, "C66": 18.1}}, "ground_state": {"method": "r²SCAN", "program": "dft", "energy_above_hull_meV_per_atom": 0, "magnetic_order": "none"}, "notes_on_the_results": {"notes": ["The longitudinal e is largest in size along (x, y, z) = (0.58, 0.58, 0.58), at −0.07 C/m². Of that, +0.06 comes from the electrons with the atoms held, and −0.13 from the atoms' shifts.", "A plate's most nearly longitudinal thickness vibration has a coupling k² of up to 0.1%, with the plate's normal along (x, y, z) = (0.58, 0.58, 0.57). Along it, the static permittivity with the cell held is 10.9, and the stiffness against stretching is 97 GPa. A shear thickness vibration's k² is up to 1.1%, with the normal along (x, y, z) = (0.71, 0.71, 0.00). Its motion is along (x, y, z) = (0.00, 0.00, 1.00), with an e of 0.16 C/m² in size and a stiffness at zero field of 23.2 GPa. The static permittivity along that normal is 10.7.", "In a film that its substrate holds in the plane, the transverse coefficient e₃₁,f, which is the charge on its faces for a stretch in the plane, is up to 0.29 C/m² in size, with the film's normal along (x, y, z) = (0.19, 0.94, 0.27). With that normal, e₃₁,f is +0.29 C/m² for a stretch along (x, y, z) = (0.71, 0.06, −0.70), against −0.23 for one across that. Of the +0.29, −0.06 comes from the electrons with the atoms held, and +0.35 from the atoms' shifts. The harvesting figure e₃₁,f²/ε is up to 0.84 GPa, with the normal along (x, y, z) = (0.20, 0.94, 0.28), where the film's relative permittivity is 11.3.", "In size, the largest longitudinal d is 1.1 pC/N, along (x, y, z) = (0.58, 0.58, 0.58). The largest voltage coefficient g of a plate with electrodes on its faces, which is d over the free crystal's permittivity, both along its normal, is 11.3 mV m/N, along (x, y, z) = (0.58, 0.58, 0.57). The largest shear coefficient of any cut is 11.6 pC/N in size, with the field along b, and the shear in the plane normal to the field. The crystal isn't polar, so an equal pressure on all sides gives no polarisation."]}, "run_times": {"this_property": ["r²SCAN DFPT Γ-point phonons, permittivity and Born charges with their ground state (36 atoms, 3×3×3 k-mesh, further k-points of its own for the field's response): 1.9 min on 16 vCPUs (AMD EPYC).", "r²SCAN single point with Berry-phase polarisation (36 atoms, 36 k-points): 82 s on 4 vCPUs (Intel Xeon).", "r²SCAN single point with Berry-phase polarisation, 6 runs (36 atoms, 36 k-points): 11 to 54 s each on 16 vCPUs, summing to 2.0 min.", "Together these used 69 vCPU-minutes."]}}